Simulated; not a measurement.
{"formula": "YZrCo4", "space_group": "F-43m", "property": "magnetocrystalline anisotropy and orbital moments", "method": {"name": "r²SCAN with spin–orbit coupling, by second variation with a local stand-in for r²SCAN's exchange–correlation kernel in the spins' response", "program": "dft", "known_error": "We haven't tested its orbital moments against measurements."}, "notes": ["Orbital moments are means over a site's atoms, within atomic spheres, in second variation, and positive where parallel to the atom's spin.", "The finest k-mesh has 432 points, with 60 empty bands and a smearing of 0.1 eV.", "The remaining notes are on the crystal's structure and ground state.", "r²SCAN puts the magnetic metals Cr, Fe and Co too low in energy beside many of their compounds, so one that has been made can seem unstable, most of all where that element is among its competing phases.", "r²SCAN can give a metal moments that are too large, or that the real one lacks, and can choose the wrong order."], "structure": {"cell": {"a": 7.047}, "sites": [["Y", "4a", 0, 0, 0], ["Zr", "4c", 0.25, 0.25, 0.25], ["Co", "16e", 0.6247, 0.6247, 0.6247]], "relaxed_in": "r²SCAN", "starting_structure": "a calculated one from the Alexandria database"}, "values": {"anisotropy_constant_MJ_per_m3": null, "spin_magnetisation_T": 0.47, "orbital_moments_μB": {"spins along a": {"Y": -0.008, "Zr": -0.017, "Co": 0.069}}}, "ground_state": {"method": "r²SCAN", "program": "dft", "energy_above_hull_meV_per_atom": 77, "magnetic_order": "ferrimagnetic"}, "notes_on_the_results": {"notes": ["Spin–orbit coupling is added to the collinear state by second variation. In r²SCAN the spin moments within atomic spheres are Y −0.27, Zr −0.52, Co 1.35 μB.", "The crystal and its order are cubic, so to second order in the coupling no direction is favoured. The fourth-order constant that is left isn't calculated. In a metal it is usually some hundredths of a MJ/m³, but can be much more where an atom has a large orbital moment."]}, "run_times": {"this_property": ["r²SCAN single point with force-theorem magnetic anisotropy (6 atoms, 432 k-points, spin-polarised): 38 s on 4 vCPUs (AMD EPYC)."]}}